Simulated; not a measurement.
{"subject": "Diffusion of one Al adatom at a B step (with a triangular microfacet) of Ni(111)", "series": ["Adatoms at a B step (with a triangular microfacet) of Ni(111), in which the adatom changes", "Al adatoms at a B step (with a triangular microfacet) of metals' close-packed faces, in which the substrate's metal changes"], "substrate": "The cell has Ni₉₆ and one adatom, in 10.05 × 11.79 Å at 90°, and is 24.6 Å high. It was cut from the fcc crystal (a = 3.554 Å in RPBE), with close-packed rows along x, and its lowest 48 atoms are held. The slab is the vicinal (3 3 2) face, whose straight steps have no kinks and lie only five or six rows apart. In RPBE the slab's moments of over 0.3 μB are all parallel. The clean slab was relaxed in each semilocal method, also from one random shake, which found nothing lower by over 0.02 eV. No other reconstruction was tried, whatever the real face does.", "method": {"RPBE": "Plane-wave PAW in the DFT code, with a cutoff of 420 eV (the middle of a smooth one), 3 × 3 k-points centred on Γ, Gaussian smearing of 0.15 eV extrapolated to zero, and a dipole correction. Spin is collinear, with a free moment. Each site and saddle is converged to 0.03 eV/Å on DFT's own forces, and each saddle's DFT curvature along its path is negative or nearly zero, unless a doubt says otherwise. Forces had an SCF tolerance of 1e-6 eV an atom, which is looser than the default. Each energy had the default, and the program's search for lower electronic states. In a magnetic slab that search keeps the order of the slab's moments.", "r²SCAN+rVV10": "Converged in the same way at its own lattice constant (-2.5%), with a cutoff of 510 eV. Its points began at RPBE's, and it had no search of its own for other sites or paths.", "search": "The learned potential PET-OMat-S v1.0.0, corrected to this case's 30 RPBE points, proposed the structures. From 17 unlike places it found 6 sites and traced 5 paths between sites, and 3 exchanges with one surface atom, of which DFT followed the lowest if it came within about 0.6 eV of the hops. Every energy here is DFT's, but which sites a saddle joins, and the stability of each point in other directions, rest on that corrected potential.", "left_out": "The energies have no zero-point or thermal part, and no spin–orbit coupling. The cell is neutral, and the surface has no defects but those named."}, "known_errors": ["Against 5 measured barriers along steps, r²SCAN+rVV10's median error is 35% (0.27 eV), and against 10 measured Ehrlich–Schwoebel barriers it is 0.15 eV (120% of their mean size), with 0.68 eV the worst. PBEsol's are 39% and 136%, and RPBE's 30% and 98%. Always guessing the median measured value would err by 18% and 0.05 eV (44%), so both miss our marks. It was noticed afterwards that one measured descent probably counts from a trap at the step's brink. Counted so, r²SCAN+rVV10's median error falls to 0.10 eV (85%), which still misses. Real steps have kinks, at which descent can be easier. On flat faces, mostly of metals, r²SCAN+rVV10's barriers have a median error of 26% against 87 measurements, which misses our mark of 20%.", "Against 26 measured adsorption energies of metal atoms, nearly all on metals, r²SCAN+rVV10's median error is 26% (0.53 eV; always guessing the measured median gives 15%), and it binds too strongly in 21. That misses our mark of 10%.", "A harder search from other starts, begun on another potential, was made for 7 random cases of this sort (1 slower one had not ended, and may do worse). It changed none of 27 barriers by over 0.03 eV, and 1 more had a value in only one of the searches. Rearranged structures are only met by chance, and it met one over 0.1 eV below the usual search's lowest in none of those cases.", "In 4 random cases at steps, one more layer with a finer k-mesh and more vacuum changed barriers by a mean of 0.02 eV (4% of their mean size) and at most 0.05 eV, and adsorption energies by a mean of 0.01 eV (1% or less of their mean size) and at most 0.01 eV. It changed one case's Ehrlich–Schwoebel barriers by more, from +0.09 to -0.06 eV by a hop, and from -0.07 to -0.16 by exchange. Wider terraces weren't tried. "], "meanings": "An adsorption energy is from the clean slab and the free atom, and is negative where the atom binds. The terrace's hop runs along the step, between the first and second rows behind the edge's own. A barrier for descending counts from the lowest site at the brink, or from the terrace's if the brink has none. An Ehrlich–Schwoebel barrier is the descent's saddle less that of the terrace's hop. In an exchange the adatom takes the place of an atom of the edge, and pushes it out to the step's foot. Exchange on the terrace and along the foot isn't covered, though on some (100) faces it is the terrace's easier move.", "energies_eV": {"barrier for hopping on the terrace": {"RPBE": 0.067, "r²SCAN+rVV10": 0.095}, "barrier for hopping along the step's foot": {"RPBE": 0.263, "r²SCAN+rVV10": 0.269}, "barrier for descending by a hop": {"RPBE": 0.484, "r²SCAN+rVV10": 0.458}, "Ehrlich–Schwoebel barrier, by a hop": {"RPBE": 0.444}, "barrier for descending by exchange": {"RPBE": 0.201, "r²SCAN+rVV10": 0.254}, "Ehrlich–Schwoebel barrier, by exchange": {"RPBE": 0.161}, "energy at the step's foot, from the terrace": {"RPBE": -0.75}, "adsorption energy at the step's foot": {"RPBE": -4.192, "r²SCAN+rVV10": -4.895}}, "rates_per_second": {"about": "At 25, 100, 250 and 400 °C, for crossing one copy of that saddle from the site that its barrier counts from, by transition-state theory with no tunnelling or recrossing. Every method takes RPBE's prefactors, which treat the adatom alone, on a held slab, as a quantum harmonic oscillator. The prefactors haven't been checked against measurements, and an error of 0.1 eV in a barrier changes a rate 49-fold at 25 °C and 5.6-fold at 400 °C.", "hopping on the terrace": {"prefactor": "2.8e12, 2.8e12, 2.8e12, 2.8e12 (from vibrations of 3.8, 3.9 and 8.1 THz at the site, and 5.1 and 8.1 THz across the saddle)", "RPBE": "2.1e11, 3.5e11, 6.4e11, 8.9e11", "r²SCAN+rVV10": "7.0e10, 1.5e11, 3.4e11, 5.5e11"}, "hopping along the step's foot": {"prefactor": "3.2e12, 3.2e12, 3.2e12, 3.3e12 (from vibrations of 4.0, 6.9 and 7.8 THz at the site, and 7.2 and 9.1 THz across the saddle)", "RPBE": "1.2e8, 9.1e8, 9.5e9, 3.5e10", "r²SCAN+rVV10": "9.2e7, 7.5e8, 8.3e9, 3.2e10"}, "descending by a hop": {"prefactor": "3.1e12, 3.1e12, 3.1e12, 3.1e12 (from vibrations of 3.5, 4.0 and 8.1 THz at the site, and 4.8 and 7.8 THz across the saddle)", "RPBE": "2.1e4, 9.0e5, 6.7e7, 7.4e8", "r²SCAN+rVV10": "5.7e4, 2.0e6, 1.2e8, 1.2e9"}, "descending by exchange": {"prefactor": "2.8e12, 2.8e12, 2.8e12, 2.8e12 (assumed to be that for hopping on the terrace, so these rates may be tenfold off or more)", "RPBE": "1.1e9, 5.5e9, 3.3e10, 8.8e10", "r²SCAN+rVV10": "1.4e8, 1.0e9, 1.0e10, 3.5e10"}}, "sites_and_saddles_in_RPBE": {"terrace site": {"nearest_neighbours_A": "3 Ni at 2.37", "distance_beyond_the_edge's_row_A": -3.57, "height_over_the_edge's_row_A": 1.92, "most_displaced_atom_of_the_slab": "Ni, by 0.05 Å", "adatom's_Bader_charge_e": 0.96, "adatom's_Hirshfeld_moment_muB_along_the_top_layer's": -0.02, "change_in_the_work_function_eV": -0.23, "atoms_around_the_adatom_A": "Al 0.00 0.00 0.00; Ni -1.30 -0.40 -1.94; Ni 1.30 -0.40 -1.94; Ni 0.00 1.79 -1.55; Ni 0.00 -2.51 -2.29; Ni -2.51 1.74 -1.56; Ni 2.51 1.74 -1.56; Ni 0.00 0.70 -3.83"}, "saddle on the terrace": {"energy_over_the_terrace_site_eV": 0.067, "nearest_neighbours_A": "2 Ni at 2.31, 1 Ni at 2.75", "distance_beyond_the_edge's_row_A": -3.17, "height_over_the_edge's_row_A": 1.92, "most_displaced_atom_of_the_slab": "Ni, by 0.09 Å", "adatom's_Bader_charge_e": 0.91, "adatom's_Hirshfeld_moment_muB_along_the_top_layer's": -0.03, "change_in_the_work_function_eV": -0.21, "adatom's_rough_share_of_the_motion_along_the_path": 0.97, "atoms_around_the_adatom_A": "Al 0.00 0.00 0.00; Ni -0.64 -0.81 -2.06; Ni 0.69 1.43 -1.67; Ni -1.81 1.33 -1.58; Ni 1.89 -0.76 -1.94; Ni -0.60 3.48 -1.33; Ni -3.13 -0.76 -2.01; Ni 0.65 -2.90 -2.38; Ni 3.18 1.37 -1.65; Ni 0.66 0.31 -3.91"}, "site at the brink": {"energy_over_the_terrace_site_eV": 0.027, "nearest_neighbours_A": "2 Ni at 2.36, 1 Ni at 2.40", "distance_beyond_the_edge's_row_A": -1.41, "height_over_the_edge's_row_A": 1.9, "most_displaced_atom_of_the_slab": "Ni, by 0.05 Å", "adatom's_Bader_charge_e": 0.93, "adatom's_Hirshfeld_moment_muB_along_the_top_layer's": -0.03, "change_in_the_work_function_eV": -0.2, "atoms_around_the_adatom_A": "Al 0.00 0.00 0.00; Ni 1.30 -0.39 -1.93; Ni -1.30 -0.39 -1.93; Ni 0.00 1.78 -1.61; Ni 0.00 -2.49 -2.27; Ni 2.50 1.72 -1.60; Ni -2.51 1.72 -1.60; Ni 0.00 0.74 -3.81"}, "saddle of the descent by a hop": {"energy_over_the_terrace_site_eV": 0.511, "nearest_neighbours_A": "2 Ni at 2.32", "distance_beyond_the_edge's_row_A": 1.05, "height_over_the_edge's_row_A": 1.61, "most_displaced_atom_of_the_slab": "Ni, by 0.05 Å", "adatom's_Bader_charge_e": 0.84, "adatom's_Hirshfeld_moment_muB_along_the_top_layer's": -0.04, "change_in_the_work_function_eV": -0.18, "adatom's_rough_share_of_the_motion_along_the_path": 0.99, "atoms_around_the_adatom_A": "Al 0.00 0.00 0.00; Ni -1.31 -0.74 -1.77; Ni 1.31 -0.74 -1.76; Ni 0.00 -2.83 -2.07; Ni 0.00 0.44 -3.51; Ni -3.77 -0.75 -1.76; Ni 3.77 -0.75 -1.76; Ni 1.26 2.56 -3.18; Ni -1.26 2.56 -3.18"}, "saddle of the descent by exchange": {"energy_over_the_terrace_site_eV": 0.228, "nearest_neighbours_A": "1 Ni at 2.30, 2 Ni at 2.37", "distance_beyond_the_edge's_row_A": -0.88, "height_over_the_edge's_row_A": 1.56, "most_displaced_atom_of_the_slab": "Ni, by 0.72 Å", "adatom's_Bader_charge_e": 1.03, "adatom's_Hirshfeld_moment_muB_along_the_top_layer's": -0.03, "change_in_the_work_function_eV": -0.14, "adatom's_rough_share_of_the_motion_along_the_path": 0.28, "atoms_around_the_adatom_A": "Al 0.00 0.00 0.00; Ni -0.01 1.86 -1.34; Ni 1.30 -1.02 -1.69; Ni -1.31 -1.02 -1.69; Ni 2.39 1.13 -1.35; Ni -2.41 1.13 -1.35; Ni -0.01 0.19 -3.47; Ni -0.01 -3.10 -2.06; Ni 1.30 2.34 -3.22; Ni -1.32 2.34 -3.22"}, "site at the step's foot": {"energy_over_the_terrace_site_eV": -0.75, "nearest_neighbours_A": "1 Ni at 2.40, 2 Ni at 2.44, 2 Ni at 2.49", "distance_beyond_the_edge's_row_A": 2.18, "height_over_the_edge's_row_A": -0.03, "most_displaced_atom_of_the_slab": "Ni, by 0.09 Å", "adatom's_Bader_charge_e": 1.13, "adatom's_Hirshfeld_moment_muB_along_the_top_layer's": -0.07, "change_in_the_work_function_eV": -0.03, "atoms_around_the_adatom_A": "Al 0.00 0.00 0.00; Ni 0.00 -1.01 -2.17; Ni -1.26 1.17 -1.73; Ni 1.26 1.17 -1.73; Ni -1.24 -2.13 -0.31; Ni 1.25 -2.13 -0.31; Ni -2.52 -0.96 -2.08; Ni 2.52 -0.96 -2.08; Ni 0.00 3.28 -1.37"}, "saddle along the step's foot": {"energy_over_the_terrace_site_eV": -0.487, "nearest_neighbours_A": "1 Ni at 2.26, 1 Ni at 2.28, 2 Ni at 2.57", "distance_beyond_the_edge's_row_A": 2.13, "height_over_the_edge's_row_A": -0.03, "most_displaced_atom_of_the_slab": "Ni, by 0.19 Å", "adatom's_Bader_charge_e": 1.21, "adatom's_Hirshfeld_moment_muB_along_the_top_layer's": -0.05, "change_in_the_work_function_eV": -0.06, "adatom's_rough_share_of_the_motion_along_the_path": 0.91, "atoms_around_the_adatom_A": "Al 0.00 0.00 0.00; Ni 0.00 1.32 -1.83; Ni 0.00 -2.27 -0.26; Ni -1.25 -0.91 -2.05; Ni 1.25 -0.91 -2.05; Ni -2.50 1.21 -1.72; Ni 2.50 1.21 -1.72; Ni -2.49 -2.10 -0.30; Ni 2.49 -2.10 -0.30; Ni -1.27 3.35 -1.38; Ni 1.27 3.35 -1.38; Ni 0.00 -3.11 -2.52; Ni 0.00 0.11 -4.01"}}, "clean_surface": {"work_function_eV": {"RPBE": 4.65, "r²SCAN+rVV10": 4.72}, "largest_Hirshfeld_moment_of_an_atom_muB": {"RPBE": 0.78, "r²SCAN+rVV10": 0.9}}, "free_atom": {"moment_muB": {"RPBE": 1.0, "r²SCAN+rVV10": 1.0}}, "run_times": ["r²SCAN+rVV10 relaxation of a bulk metal in the DFT code (1 atoms): 9 s on 8 vCPUs (AMD EPYC).", "r²SCAN+rVV10 relaxation of a clean slab (96 atoms): 1,199 s on 16 vCPUs (AMD EPYC).", "RPBE relaxation of a bulk metal in the DFT code (1 atoms): 8 s on 8 vCPUs (AMD EPYC).", "RPBE relaxation of a clean slab, 2 runs (96 atoms): 97 to 498 s each on 16 vCPUs (AMD EPYC).", "search for sites and paths on the learned potential PET-OMat-S v1.0.0 (97 atoms): 187 s on 8 vCPUs (AMD EPYC).", "RPBE single points that steer the search in the DFT code, 7 runs (97 atoms): 15 to 23 s each on one H100.", "search for sites and paths on the learned potential PET-OMat-S v1.0.0, corrected to the DFT points so far, 4 runs (97 atoms): 148 to 225 s each on 8 vCPUs (AMD EPYC, Intel Xeon).", "RPBE points that settle a minimum, and its search for lower states, in the DFT code, 4 runs (97 atoms): 31 to 38 s each on one H100.", "RPBE points that settle a saddle, and its search for lower states, in the DFT code, 4 runs (97 atoms): 35 to 52 s each on one H100.", "RPBE single point of a clean slab, with the search for lower states, in the DFT code (96 atoms): 333 s on 16 vCPUs (AMD EPYC).", "RPBE states of a free atom in the DFT code (1 atoms): 41 s on 8 vCPUs (AMD EPYC).", "RPBE single points for the adatom's vibrations in the DFT code, 6 runs (97 atoms): 31 to 62 s each on one H100.", "r²SCAN+rVV10 single point of a clean slab, with the search for lower states, in the DFT code (96 atoms): 935 s on 16 vCPUs (AMD EPYC).", "r²SCAN+rVV10 states of a free atom in the DFT code (1 atoms): 249 s on 8 vCPUs (AMD EPYC).", "r²SCAN+rVV10 points that settle a minimum, and its search for lower states, in the DFT code, 3 runs (97 atoms): 52 to 108 s each on one H100.", "r²SCAN+rVV10 points that settle a saddle, and its search for lower states, in the DFT code, 4 runs (97 atoms): 66 to 93 s each on one H100."]}